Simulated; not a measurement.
{"formula": "Ti3InN", "space_group": "C2/m", "property": "electric field gradients and quadrupole couplings", "method": {"name": "r²SCAN", "program": "dft", "known_error": "In our tests on 74 crystals, 83 quadrupole couplings of various elements lay typically 10% from the measured ones, and within 25% four times in five, though small ones can be far off."}, "notes": ["The gradients are for atoms at rest. Vzz is the tensor's principal value of largest size. A coupling is the size of eQVzz/h, for the isotope's tabulated quadrupole moment Q (Stone, IAEA, INDC(NDS)-0833, 2021). A site's number counts its element's sites in the structure's order.", "Spin–orbit coupling is left out, which can move the gradients at and beside In. In our tests it moved some heavy elements' by next to nothing, and Bi's in Bi₂Se₃ by over half."], "caution": "Some of these results are doubtful; see the notes after them.", "structure": {"cell": {"a": 9.877, "b": 4.147, "c": 8.098, "beta": 115.19}, "sites": [["Ti", "4i", 0.1107, 0, 0.1826], ["Ti", "4i", 0.1327, 0, 0.6836], ["Ti", "4i", 0.3536, 0, 0.0544], ["In", "4i", 0.386, 0, 0.5716], ["N", "4i", 0.1206, 0, 0.9318]], "relaxed_in": "r²SCAN", "starting_structure": "a calculated one from the Alexandria database"}, "values": {"sites": {"Ti1": {"Vzz_1e21_V_per_m2": 4.07, "asymmetry": 0.99, "isotope": "49Ti", "quadrupole_coupling_size_MHz": 24.3, "highest_NQR_line_MHz": 4.66}, "Ti2": {"Vzz_1e21_V_per_m2": -4.04, "asymmetry": 0.51, "isotope": "49Ti", "quadrupole_coupling_size_MHz": 24.1, "highest_NQR_line_MHz": 5.03}, "Ti3": {"Vzz_1e21_V_per_m2": -4.92, "asymmetry": 0.43, "isotope": "49Ti", "quadrupole_coupling_size_MHz": 29.4, "highest_NQR_line_MHz": 6.18}, "In": {"Vzz_1e21_V_per_m2": 9.29, "asymmetry": 0.83, "Vzz_axis": "towards a neighbouring Ti", "isotope": "115In", "quadrupole_coupling_size_MHz": 173, "highest_NQR_line_MHz": 27.3}, "N": {"Vzz_1e21_V_per_m2": 0.31, "asymmetry": 0.64, "isotope": "14N", "quadrupole_coupling_size_MHz": 0.155, "highest_NQR_line_MHz": 0.141}}}, "ground_state": {"method": "r²SCAN", "program": "dft", "energy_above_hull_meV_per_atom": 58, "magnetic_order": "none"}, "notes_on_the_results": {"notes": ["By Löwdin's projections, In's p orbital along the axis of Vzz holds 0.79 electrons, and the two across it 0.94 each on average. These counts move charge from anions to cations, so they compare only between sites with like neighbours, and to about 0.03 electron. In our tests an imbalance of under 0.2 electron followed the gradient poorly.", "At Ti1, Ti2, Ti3 and N, a coarser mesh of k-points may change the gradient by up to a quarter, or by 0.04 × 10²¹ V/m² where it is small.", "Where the asymmetry is near 1, Vzz's sign and axis say little.", "The remaining notes are on the crystal's structure and ground state.", "The crystal lies 58 meV per atom above another structure of this formula, one from OQMD in space group Cmcm.", "Another structure of this formula, one from the Materials Project in space group Pm-3m, lies 25 meV per atom below the crystal."]}, "run_times": {"this_property": ["r²SCAN single point with electric field gradients, 2 runs (10 atoms): 21 s (1,470 k-points) and 37 s (2,916 k-points) on 16 vCPUs (AMD EPYC).", "r²SCAN single point (10 atoms, 576 k-points): 16 s on 16 vCPUs (AMD EPYC).", "Together these used 20 vCPU-minutes."]}}